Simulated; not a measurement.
{"formula": "Lu5GaS9", "space_group": "P-1", "property": "point defect", "of": {"defect": "N on S's site", "site": ["S", "2i", 0.4801, 0.3338, 0.0393]}, "method": {"name": "r²SCAN supercell at one k-point, searched from several starting structures in PBEsol, corrected for its size, and set against HSE06's band edges", "program": "VASP 6.6.1, with our DFT code for the band edges and the permittivity, and pydefect 0.10.1 for the correction", "known_error": "Twenty-four acceptors' levels were 0.26 eV from measured ones on average, and mostly too deep, and localised holes were up to 0.8 eV too deep; formation energies were 0.5 eV off for Schottky and Frenkel pairs, nearly all in halides, and a like calculation of neutral oxygen vacancies was 0.8 eV off."}, "notes": ["N₂ is taken as no richer than at 1000 K and 1 bar, and all else is at 0 K.", "The remaining notes are on the crystal's structure and ground state.", "The gap in r²SCAN is typically 20 to 30% too narrow, by our tests."], "caution": "Some of these results are doubtful; see the notes after them.", "values": {"host_band_gap_eV": 2.76, "stable_charges": null, "transition_levels": [{"charges": "+2/+1", "above_valence_band_eV": null, "below_conduction_band_eV": null}, {"charges": "+1/0", "above_valence_band_eV": null, "below_conduction_band_eV": null}, {"charges": "0/-1", "above_valence_band_eV": 0.33, "below_conduction_band_eV": 2.43, "kind": "hole localised at the defect"}], "formation_energy_with_fermi_level_at_valence_band_top_eV": {"+2": 2.75, "+1": null, "0": 3.17, "-1": 3.5}, "formation_energy_with_fermi_level_in_mid_gap_eV": 2.12, "growth_for_these_energies": {"favours_the_defect": "most", "chemical_potentials_from_elements_at_0_K_eV": {"N": -1.03, "S": -0.97}, "in_equilibrium_with": ["N₂ gas at 1000 K and 1 bar", "solid Lu₂S₃ (structure by analogy)", "solid GaS from the Materials Project"]}, "unpaired_electrons": {"+2": 1, "+1": 0, "0": 1, "-1": 0}, "capture_of_a_carrier": {"charge_before": 0, "captures": "electron", "zero_phonon_line_eV": 2.43, "relaxation_energy_eV": 0.5, "mean_phonon_energy_meV": 25, "huang_rhys_factor": 20.0, "classical_barrier_to_nonradiative_capture_eV": 1.87, "emission_peak_if_radiative_eV": 1.93, "emission_width_at_300_K_eV": 0.39}}, "structure": {"cell": {"a": 7.745, "b": 10.045, "c": 10.147, "alpha": 106.29, "beta": 100.27, "gamma": 101.86}, "sites": [["Lu", "2i", 0.0358, 0.1891, 0.4565], ["Lu", "2i", 0.1375, 0.8537, 0.2227], ["Lu", "2i", 0.2486, 0.4896, 0.0101], ["Lu", "2i", 0.3097, 0.8218, 0.8782], ["Lu", "2i", 0.361, 0.1575, 0.7668], ["Ga", "2i", 0.3772, 0.5978, 0.4747], ["S", "2i", 0.0484, 0.6678, 0.9572], ["S", "2i", 0.0869, 0.9819, 0.8147], ["S", "2i", 0.1396, 0.3217, 0.7359], ["S", "2i", 0.1884, 0.6634, 0.6097], ["S", "2i", 0.2324, 0.0038, 0.4942], ["S", "2i", 0.3258, 0.3508, 0.3996], ["S", "2i", 0.3493, 0.6766, 0.2794], ["S", "2i", 0.418, 0.9923, 0.1545], ["S", "2i", 0.4801, 0.3338, 0.0393]], "relaxed_in": "r²SCAN", "starting_structure": "a measured one from the Crystallography Open Database"}, "ground_state": {"method": "r²SCAN", "program": "our DFT code", "energy_above_hull_meV_per_atom": 0, "magnetic_order": "none"}, "notes_on_the_results": {"notes": ["Charges from +3 to −1 were calculated, in a supercell of 60 atoms whose images lie 11.4 Å apart. There, at one mean-value k-point, away from Γ, VASP relaxed 20 defect structures with PBEsol, and then, with r²SCAN, the best at each charge that the defect held. A relaxation stops, often at its first step in the second functional, once it is predicted to gain under 4 meV more in the first or 8 meV in the second, and that gain is counted. One that runs out of steps may have up to 50 meV left. The size correction (after Kumagai and Oba) uses a static permittivity of 12.2 to 13.5 by axis. Of three sites it is on the one that is lowest at a charge of −1, by 0.02 and 0.20 eV in PBEsol. Its other charges were started only there, and on another site its levels may differ. Of the nine sites that S has, only three were calculated.", "Aligned by the mean electrostatic potential, HSE06's valence-band top lies 0.39 eV below r²SCAN's, and its conduction-band bottom 0.20 eV above r²SCAN's, whose gap is 2.17 eV with the supercell's settings. Unless it is said below, a deep level stays put while those edges move, so its depth changes by that edge's shift.", "At the level (0/−1) the hole is localised on a single S (one with 1 Ga and 2 Lu neighbours). Its energy is taken from the orbital that it empties, in the distorted cell with that orbital filled, since r²SCAN would spread it out, and moves with the valence-band top from r²SCAN to HSE06.", "At a charge of −1, it has 4 Lu at 2.23 to 2.27 Å, where S had 4 Lu at 2.64 to 2.70 Å, and lies 0.4 Å off the site. At a charge of +2, with one unpaired electron and 64% of the atoms' spin on one N, it has 1 S at 1.70 Å and 2 Lu at 2.19 to 2.23 Å, where S had 4 Lu at 2.64 to 2.70 Å (of which 2 Lu are now 3.53 to 4.51 Å away), and lies 1.9 Å off the site. At a charge of 0 the defect has the localised hole. 59% of its orbital is on one S, with 8% on another S nearby. The first S's bond to Ga, of 2.25 Å, lengthens by 0.07 Å, and its 2 bonds to Lu, of 2.63 Å, lengthen by between 0.10 and 0.14 Å.", "At a charge of +1 it or the atoms near it can rearrange, but the best such structure that was found misses being stable by 0.24 eV where it comes nearest: it has 1 S at 1.84 Å and 3 Lu at 2.21 to 2.38 Å, where S had 4 Lu at 2.64 to 2.70 Å (of which 1 Lu is now 4.17 Å away), and lies 1.5 Å off the site.", "At a charge of 0 the defect can capture an electron from the conduction-band bottom, which frees 2.43 eV. The atoms then move, by 3.4 amu^½ Å in mass-weighted distance, and give 0.50 eV to phonons, so the emission peaks at 1.93 eV. Of that relaxation, 0.17 eV is the correction for the cell's size, mostly for the ions' polarisation beyond it. The motion and its forces are only those within the cell. By the forces that set off that motion, the phonons' mean energy is 25 meV, and so the Huang–Rhys factor is 20. That makes the band 0.26 eV wide at half its height in the cold, and 0.39 eV at 300 K. The two states' parabolas cross 1.9 eV up, which is the classical barrier to capture without light. Any error in HSE06's gap passes into these energies. Stiff modes rule the phonons' mean energy, so the Huang–Rhys factor is a lower bound. In our tests in GaN, this method's emission peaks were 0.15 to 0.9 eV too low.", "The closed shell at a charge of +1 came out unstable beside a stable open one, from whose structure it wasn't started. So a lower form or spin of it may have been missed, and its energy and levels aren't settled.", "These numbers aren't settled, and are only for information. The charges that came out stable are +2, 0 and −1. With the Fermi level at the valence-band top, the formation energy came out at 3.21 eV at a charge of +1. Counted from the valence-band top, the runs put the level (+2/0) at 0.21 eV.", "Only the nearest neighbours are listed, so longer bonds may be left out. HSE06 often makes so wide a gap too narrow, by a few tenths of an eV or, in the widest, by over 2 eV, so levels may lie further from one edge or both than is given, and one just inside the true gap may be missed. The edges' error also passes into the formation energies of charged states, and of those with a shallow or localised carrier."]}, "run_times": {"this_property": ["Our DFT code, r²SCAN single point (30 atoms, 12 k-points): 46 s on 4 vCPUs (Intel Xeon).", "Our DFT code, HSE06 single point (30 atoms, 12 k-points): 3.4 min on 32 vCPUs (Intel Xeon).", "Our DFT code, r²SCAN single point with band energies (30 atoms, 36 k-points, bands at 4 k-points): 12 s on 16 vCPUs (AMD EPYC).", "Our DFT code, r²SCAN DFPT Γ-point phonons, permittivity and Born charges with their ground state (30 atoms, 36 k-points, further k-points of its own for the field's response): 5.4 min on 16 vCPUs (AMD EPYC).", "pydefect, finite-size charge corrections, 30 runs: 2 to 4 s each on 4 vCPUs, summing to 75 s.", "Its runs, timed or not, include those on the perfect crystal, and any on an element, but not those behind its hull of competing phases."]}}